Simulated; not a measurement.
{"formula": "Sr3IrO6", "space_group": "R-3", "property": "barrier to an ion's migration", "of": {"ion": "Sr", "charge": 2, "mechanism": "vacancy", "path": "the easiest"}, "method": {"name": "HSE06 in a supercell, on paths from nudged elastic bands in the learned potential PET-OMat", "program": "The DFT code, with UPET 0.3.1 and ASE 3.30 for the paths", "known_error": "In our tests on 21 barriers of charged defects in insulators, nearly all of them vacancies, HSE06 missed the measured one by 0.16 eV on average and was too low in 17, where r²SCAN missed by 0.13 eV; none of those tests was on a magnet."}, "notes": ["The barrier is the least energy, above the lowest form of one isolated vacancy, at which the hops that were found join into an endless path. The energy to make the vacancy, its binding to other defects, and zero-point motion are left out.", "The supercell has 60 atoms and repeats every 9.8 Å, with the crystal's lattice held. The vacancy is made by removing Sr²⁺, against a uniform background charge, so no polaron goes with it. The lattice is r²SCAN's, and HSE06's own could give another barrier. The potential has no notion of charge, so its own energies may be those of another charge.", "The potential's own figures and the size corrections come from structures that the learned potential PET-OMat relaxed and DFT didn't. The potential was trained on PBE, and has no notion of charge.", "Each energy has its own size correction, for the strain between the defect and its periodic copies, which the potential finds in a cell of 180 atoms. By a sum over point charges, the charge's interaction with its copies makes the barrier too high by about 0.6 eV divided by the static permittivity, which wasn't calculated.", "HSE06 samples the supercell's whole zone with a mesh of 9 k-points.", "The search follows a limited number of forms and hops, and can miss a lower path.", "Fixed settings of the search for hops, unless a run says otherwise: BFGS relaxes the defect's forms to 0.015 eV/Å or for 150 steps, whichever comes first. Each hop is first relaxed halfway along, in up to 5 of the roomiest ways past the atoms in between. Only hops that may bear on a barrier, and a few more, get a band, by one of those ways. Another way gets one only if its middle lies below that band's top, so a lower way can be missed. A band starts with 5 to 9 images between its ends, and has springs of 1 eV/Å² and the improved tangent. FIRE moves it to 0.3 eV/Å or for 25 steps, and then, with its top image climbing and looser limits for the others, to 0.04 eV/Å or for 80 steps. A band that passes a resting place is split there. A top image that hasn't settled is then moved on its own, by BFGS. A hop is given up if its ends relax to other places, if over 0.12 eV/Å is left on its top image, or if an atom jumps over 2.2 Å between images. In a larger cell BFGS relaxes each form and saddle to 0.01 eV/Å or for 110 steps, with a saddle kept from moving along its unstable mode, or along its band if none is found. It counts as lost there if its fastest atom's distance to one of its 4 nearest neighbours changes by over 0.3 Å. Any band still running 120 minutes into the search is stopped, and so is any relaxation at 180 minutes.", "Fixed settings of the denser bands in PET-OMat: up to 12 hops that still have no saddle, and may decide the easiest path or the barrier that was asked for, get such bands from two starts, and keep the lower. Those have 7 to 35 images between their ends, whatever number the run has set, and springs of 5 eV/Å². FIRE moves them whole for up to 250 steps, and only then do their top images climb, by BFGS. They are given up 220 minutes into the search, and in this potential the search's other two limits on time are 180 minutes longer than usual.", "Fixed settings of DFT's correction of a hop: it takes up to 10 quasi-Newton steps, which start from the potential's force constants and move no atom over 0.2 Å. They end once the next is predicted to change the energy by under 0.02 eV, or 0.06 after the last that is allowed, and that change is added. A saddle whose first forces reach 0.15 eV/Å (rms) is also tested by a step off it, if any step is left. HSE06 takes its own such steps after the semilocal functional's, from that one's geometry and force constants wherever it has settled the cell.", "The values leave out spin–orbit coupling.", "The remaining notes are on the crystal's structure and ground state.", "With spin–orbit coupling a gap in r²SCAN is usually too narrow, so it needn't be nearer the real one than the gap without.", "The magnetic orders were compared without spin–orbit coupling, which is strong on Ir, and can change which is lowest.", "r²SCAN can choose the wrong magnetic order, or give one to a crystal that really has none."], "caution": "Some of these results are doubtful; see the notes after them.", "structure": {"cell": {"a": 9.841, "c": 11.389}, "sites": [["Sr", "18f", 0.0409, 0.27, 0.2039], ["Ir", "3a", 0, 0, 0], ["Ir", "3b", 0, 0, 0.5], ["O", "18f", 0.0261, 0.1724, 0.9014], ["O", "18f", 0.0255, 0.1768, 0.4059]], "relaxed_in": "r²SCAN", "starting_structure": "a calculated one from the Alexandria database"}, "values": {"barrier_eV": 1.16, "path_crosses_the_crystal": "along c", "hops_calculated_in_DFT": [{"between": "two Sr sites", "length_Å": 4.1, "direction": "along ⟨1 0 −2⟩", "saddle_above_the_lowest_form_eV": 1.16}, {"between": "two Sr sites", "length_Å": 3.61, "saddle_above_the_lowest_form_eV": 1.25}, {"between": "two Sr sites", "length_Å": 3.65, "direction": "along ⟨−1 1 2⟩", "saddle_above_the_lowest_form_eV": 1.39}], "neighbours_of_the_moving_ion": {"at_the_limiting_saddle": "3 O at 2.29 to 2.42 Å, 3 more O at 2.69 to 3.05 Å and 1 Ir at 3.10 Å", "nearest_other_atom_there": "Sr at 3.21 Å", "nearest_O_there_had_they_not_moved": "1.99 to 2.35 Å", "nearest_O_when_it_is_on_its_lattice_site": "6 at 2.45 to 2.57 Å"}, "size_correction_in_the_barrier_eV": -0.03, "by_the_learned_potential_alone": {"barrier_eV": 1.14, "energies_along_the_limiting_hop_without_size_correction_eV": [0.0, 0.42, 1.01, 1.09, 1.17, 1.02, 0.63, 0.24, 0.0], "limiting_hop_bows_by_Å": 0.8}}, "ground_state": {"method": "r²SCAN", "program": "dft", "energy_above_hull_meV_per_atom": 38, "magnetic_order": "ferrimagnetic"}, "notes_on_the_results": {"notes": ["The path that was followed crosses the crystal along c. With other hops, which only the potential followed here and puts no higher than the limiting one, a path crosses the crystal in all three directions.", "For comparison, r²SCAN by the DFT code puts the limiting saddle 1.16 eV above the same form of the vacancy, with the same correction for the cell's size, where HSE06 has 1.16.", "The supercell's net moment is 0.0 μB with the vacancy at rest, and 0.0 at the saddle. Each was started from one pattern of spins, and other states of the spins or orbitals, which weren't searched, could shift the barrier.", "On the vacancy as r²SCAN had relaxed it, HSE06 found forces of 0.35 eV/Å (rms), and took 1 step, which moved atoms by up to 0.03 Å. On the saddle as r²SCAN had relaxed it, HSE06 found forces of 0.37 eV/Å (rms), and took 1 step, which moved atoms by up to 0.08 Å.", "Of 7 candidate hops, the potential has a finished band for 6. With no correction for the cell's size, it has the limiting hop's top at 1.17 eV. The lowest hops that this calculation left to the potential are one of 4.30 Å along ⟨1 −2 0⟩, with its top at 1.09 eV; one of 3.64 Å, at 1.55 eV; one of 4.99 Å, at 1.73 eV. Those with no finished band include one of 5.27 Å, whose roughly relaxed middle lies at 3.27 eV.", "HSE06's barrier was sought only for the easiest path. In the semilocal functional, the easiest path takes 1.16 eV, and joining hops into one network in all three directions takes 1.28 eV without a size correction, by a calculation that rests partly on structures which only the potential relaxed.", "To the potential this lattice is squeezed, with a mean pressure of 2.9 GPa, which can shift its own values. PET-OMat takes no spins as input, and learned mostly from parallel ones.", "In the supercell the potential has 1.17 eV for the saddle that limits its own easiest path, and on the same structures, with no atom moved, a second potential, MACE-MPA-0, has 1.07 eV.", "The remaining notes are on the crystal's structure and ground state.", "The crystal lies 38 meV per atom above another structure of this formula, one built by analogy with a form of Sr₃WO₆, in space group P1.", "Its opposed Ir moments are equal, as in an antiferromagnet, and it counts as ferrimagnetic only because no symmetry relates their sites.", "Without a U, the gap in r²SCAN of a compound with moments on an open d shell can be several times too narrow."]}, "run_times": {"this_property": ["PBEsol+U single point (20 atoms, 3×3×3 k-mesh, spin-polarised): 10 s on 4 vCPUs (AMD EPYC).", "HSE06 single point, 2 runs (20 atoms, 2×2×2 k-mesh, spin-polarised): 16 to 17 s each on 16 vCPUs (AMD EPYC).", "HSE06 single point, 11 runs (59 atoms, 9 k-points, spin-polarised, charged cell): 1.8 to 2.5 min each on 32 vCPUs (AMD EPYC), summing to 23 min.", "r²SCAN single point (20 atoms, 2×2×2 k-mesh, spin-polarised): 10 s on 4 vCPUs (AMD EPYC).", "r²SCAN single point, 14 runs (59 atoms, 9 k-points, spin-polarised, charged cell): 28 to 37 s each on 16 vCPUs (AMD EPYC), summing to 7.4 min.", "The learned potential PET-OMat, relaxations and nudged elastic bands for a vacancy's hops, then single points of the smaller cell in MACE-MPA-0 (59 atoms, at least 6 paths, minima and saddles relaxed again with 179 atoms): 2.0 min on 16 vCPUs (Intel Xeon).", "The learned potential PET-OMat, finite-difference Hessian to precondition DFT's steps, 4 runs (59 atoms): 23 to 44 s each on 4 vCPUs, summing to 2.1 min.", "Together these used 15 vCPU-hours."]}}